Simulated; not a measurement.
{"formula": "InGa3O6", "space_group": "P-1", "property": "a calculation that gave no result", "of": {"calculation": "a search for hops in a learned potential", "settings": {"ion": "In", "by": "vacancy"}}, "method": {"name": "a search for hops in a learned potential, for the crystal as relaxed in r²SCAN", "program": "UPET 0.3.1, and the DFT code"}, "notes": ["The remaining notes are on the crystal's structure and ground state.", "The gap in r²SCAN is typically 20 to 30% too narrow, by our tests."], "structure": {"cell": {"a": 6.289, "b": 6.498, "c": 6.677, "alpha": 72, "beta": 61.95, "gamma": 75.79}, "sites": [["In", "2i", 0.0768, 0.3118, 0.195], ["Ga", "2i", 0.1081, 0.1729, 0.7089], ["Ga", "2i", 0.4052, 0.8117, 0.2941], ["Ga", "2i", 0.4222, 0.6883, 0.8169], ["O", "2i", 0.0628, 0.6664, 0.0614], ["O", "2i", 0.1295, 0.9665, 0.2635], ["O", "2i", 0.2392, 0.3233, 0.4042], ["O", "2i", 0.3013, 0.6778, 0.6035], ["O", "2i", 0.3683, 0.0101, 0.7688], ["O", "2i", 0.4555, 0.3527, 0.9321]], "relaxed_in": "r²SCAN", "starting_structure": "an ordered model of a disordered alloy, made by putting other elements into a structure from the Materials Project or the Crystallography Open Database and relaxing it with the learned potential PET-OMat"}, "ground_state": {"method": "r²SCAN", "program": "dft", "energy_above_hull_meV_per_atom": 12, "magnetic_order": "none"}, "notes_on_the_results": {"notes": ["No barrier is given for In by vacancies, since the search in the learned potential failed to reach the saddle of a hop that may decide the barrier, and a second search, in PET-OMat, gave no sound path either. So DFT had no sound path to calculate. The search ran in the learned potential PET-MAD, in a supercell of 80 atoms that repeats every 9.7 Å, with the crystal's lattice held. The vacancy and its saddles were then relaxed again in a cell of 320 atoms (15.7 Å), whose energies are given. The potential has no notion of charge. The vacancy can rest in several forms. The lowest turned up only along one of the paths, and is on a single site. Another, which is 0.75 eV lower, is on a single site. Those heights are against the first, which is the lowest in the cell of 80 atoms, but not in a larger one. Energies are counted from the vacancy's lowest form. The lowest hops are one of 3.31 Å, with its saddle at 2.27 eV (3.15 in the smaller cell); one of 4.69 Å, at 3.58 eV (5.04 in the smaller cell); one of 4.98 Å, at 3.73 eV; one of 5.87 Å, at 4.63 eV; one of 5.91 Å, at 5.26 eV. Of 11 candidate hops, 6 were followed to a saddle. As the potential relaxes them, without DFT, the hops that it followed to a saddle cross the crystal along [0 1 −1] at 3.58 eV, which fails a check and may be far off. That figure doesn't count as a value. Halfway along, and roughly relaxed by the potential in the smaller cell, one hop whose saddle wasn't reached lies at 3.93 eV. The search broke down there, so that is no result. Its band had its highest image at 50.50 eV when given up, which is no result either. The search was then repeated with PET-OMat as the potential. As the potential relaxes them, without DFT, the hops that it followed to a saddle cross the crystal along c at 3.48 eV, which is at best an upper limit. That figure doesn't count as a value. Halfway along, and roughly relaxed by the potential in the smaller cell, one hop whose saddle wasn't reached lies at 1.46 eV. The search broke down there, so that is no result. Its band had its highest image at 33.70 eV when given up, which is no result either. Every barrier, place, length and energy here, but the perfect crystal's, comes from structures that the learned potential relaxed and DFT didn't. Fixed settings of the search for hops, unless a run says otherwise: BFGS relaxes the defect's forms to 0.015 eV/Å or for 150 steps, whichever comes first. A band starts with 5 to 9 images between its ends, and has springs of 1 eV/Å² and the improved tangent. FIRE moves it to 0.3 eV/Å or for 25 steps, and then, with its top image climbing and looser limits for the others, to 0.04 eV/Å or for 80 steps. A band that passes a resting place is split there. A top image that hasn't settled is then moved on its own, by BFGS. A hop is given up if its ends relax to other places, if over 0.12 eV/Å is left on its top image, or if an atom jumps over 2.2 Å between images. In a larger cell BFGS relaxes each form and saddle to 0.01 eV/Å or for 110 steps, with a saddle kept from moving along its band. Any band still running 120 minutes into the search is stopped, and so is any relaxation at 180 minutes. Within one search, any second potential only recalculates the energies, with no atom moved, and its figures aren't given here."]}, "run_times": {"this_calculation": ["The learned potential PET-MAD, relaxations and nudged elastic bands for a vacancy's hops (79 atoms, at least 6 paths, minima and saddles relaxed again with 319 atoms): 33 min on 16 vCPUs (AMD EPYC).", "The learned potential PET-OMat, relaxations and nudged elastic bands for a vacancy's hops (79 atoms, at least 4 paths, minima and saddles relaxed again with 319 atoms): 32 min on 16 vCPUs (AMD EPYC).", "Together these used 17 vCPU-hours."]}}